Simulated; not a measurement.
{"formula": "Ti8Zn", "space_group": "I4/mmm", "property": "magnetic ground state among collinear orders", "method": {"name": "r²SCAN", "program": "dft", "known_error": "On metals with no moment on V to Ni or in an f shell in our tests, it told rightly whether a magnet has a net moment or is an antiferromagnet in 4 of 7, gave moments to 7 of 18 that have no magnetic order, and made weak magnets' moments several times too large. Its competing phases and elements may have used any of our builds. Put on one zero, their energies agreed within 0.13 meV per atom in nine of ten, but about one magnetic run in fifty ended in another state."}, "notes": ["The moments are spins alone, and a site's is that within a sphere whose radius is about 0.4 of its atom's shortest bond.", "A label such as Ti1 counts that element's sites, in the structure's order."], "caution": "Some of these results are doubtful; see the notes after them.", "values": {"magnetic_order": "antiferromagnetic", "kind_of_order_is_decided_in_this_method": true, "net_moment_μB_per_formula_unit": 0.0, "site_moments_μB": {"Ti1": [0.59, -0.59], "Ti2": [0.07, -0.07, 0.0]}, "list_of_orders": [{"order": "the ground state's order (spins opposed in all of the Ti1–Ti1 pairs at 2.86 Å and half at 2.92 Å)", "energy_meV_per_magnetic_atom": -4.5}, {"order": "spins opposed in all of the Ti1–Ti1 pairs at 2.86 Å and none at 2.92 Å (0.4 μB on Ti)", "energy_meV_per_magnetic_atom": -4.1}, {"order": "no moments", "energy_meV_per_magnetic_atom": 0}]}, "structure": {"cell": {"a": 8.702, "c": 4.034}, "sites": [["Ti", "8h", 0.3337, 0.3337, 0], ["Ti", "8i", 0.3355, 0, 0], ["Zn", "2a", 0, 0, 0]], "relaxed_in": "r²SCAN", "starting_structure": "a calculated one from the Alexandria database"}, "ground_state": {"method": "r²SCAN", "program": "dft", "energy_above_hull_meV_per_atom": 53}, "notes_on_the_results": {"notes": ["By their coarse meshes of k-points, the list's energies can be several meV off.", "Spins are opposed in 3/4 of the Ti1–Ti1 pairs at 2.89 Å and in none at 4.03 Å. The spins form alternating (100) layers, 1.5 to 2.9 Å apart. DFT often gives a metal weak moments that the real one lacks, so this one's may not be real.", "This is the lowest state found from ten collinear starts. The list's distances and energies, per magnetic atom, are from rougher runs with fewer k-points, on the structure relaxed from parallel spins. With the two compared states relaxed and with the full k-points, this state lies 6.4 meV per magnetic atom below the state without moments. The atoms that count as magnetic here are half of the Ti."]}}